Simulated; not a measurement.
{"what": "Modifying a surface, as before an etch: added I, on bare Ru(0001)", "coverage": "9 I atoms in the cell, which is 11.9 per nm², or 3/4 for each (1×1) cell of the unreconstructed face", "series": "The coverage changes, through 1, 3, 4, 6 and 9 in the cell.", "method": "Plane-wave PAW DFT in our DFT code, with a smooth cutoff centred on 570 eV, a shifted 4×4 mesh, a dipole correction, and Gaussian smearing of 0.2 eV, extrapolated to zero. Slabs and gases were relaxed in r²SCAN+rVV10. RPBE and rev-vdW-DF2 are single points on the r²SCAN+rVV10 structures and lattice, and of those only rev-vdW-DF2 has dispersion. The cell keeps the untreated lattice, so a modified layer can be strained. Energies have no zero-point, thermal or spin–orbit terms, and none is a barrier. Each slab's energy had a search for lower electronic states, spin-polarised ones included. Each gas is the lowest of a few shapes, in each functional's own lowest spin, which needn't be the measured ground state.", "starting_surface": "Ru₆₀, over 75.6 Å². The slab was cut from the bulk crystal, with 5 atomic layers. The lowest 2 are held at the bulk's places.", "search": "Basin hopping with short anneals, on the learned potentials PET-MAD-XS and PET-MAD-S (1.6), which have no spin, tried 8,859 structures, with the added atoms on the surface, in its bonds and beneath it. From the lowest, 400 more were tried on another learned potential. In at least one round the lowest there didn't count, as part of its layer had come off or stood too high. The lowest structures at a lower coverage (repeated at other sites) and with other added elements were also tried here, first on a learned potential. The surface's own atoms could move, but none was added or lost. A structure didn't count if a molecule had come off, if two like added atoms had bonded, if one lay among the held atoms, or if it stood over 6 Å above the starting top. As that limit had refused lower structures here, a last search of 2,561 more, and then on the other potential, allowed 9 Å. DFT calculated 26 of them and relaxed 14, with PET-MAD-S choosing the optimiser's steps. DFT ranked them without spin, apart from the few that had a search for lower states, and then tried 18 of the others again with spin. The lowest in this cell needn't be the real surface's form, nor one that it can reach.", "known_errors": "This kind's check against measurements passed for structures, and missed for energies and levels. In r²SCAN+rVV10, 25 bond lengths of adatoms on metals, Si and Ge were off by a mean 1.3% (0.03 Å), and the commonest site was right in all 30 layers, though for I on Ni(100) the lowest structure was a rebuilt one, and not the measured overlayer. It overbound H, O, Cl and I on metals by a mean 12% of the bond to the free atom (0.41 eV in 14 cases, against a mark of 8%), and by 28% in the four with a halogen. On those 14, rev-vdW-DF2 erred by 12% and RPBE by 5%. They take the lowest calculated coverage, which can be below the measured one. In r²SCAN+rVV10, eight changes of a work function, ionisation energy or electron affinity were off by a mean 38% (0.51 eV, against a mark of 25%), and 11 of 12 measured signs were right. The largest error was 87% (2.6 eV), for O on diamond, where the search found a rebuilt layer that the real surface needn't have. Against nine measured enthalpies of reactions among main-group gases, the bare electronic energies were off by a mean 2% (0.16 eV) in r²SCAN+rVV10, 8% in RPBE, 5% in rev-vdW-DF2 and 2% in HSE06. Against four of tungsten's fluorides, which also lack spin–orbit coupling, r²SCAN+rVV10 overbound by a mean 7% (0.9 eV). Removal energies haven't been checked against measurements, and aren't etch rates. They can jump by several eV between coverages, with how well the hole heals. Of about 1,600 whose remaining atoms another calculation also reached, a fifth were over 10% lower with the rest in its lowest known form. RPBE's removal energies can be far below the others'. In one test each on Si, TiN and HfO₂, relaxing the slabs in RPBE at its own volume raised them by 1, 5 and 19% (up to 0.65 eV), which closed under a fifth of that difference. A second search, twice as hard and from another seed, ended over 0.05 eV a cell above or below the first in 3 of 78 plain overlayers, and in 33 of 76 rebuilt layers. Those 33 differed by a median 3% of the mean reaction energy (0.04 eV), and four by over 10%. On the same structures and one k-point, VASP differed from our DFT code by a mean 0.7% in both 173 reaction energies (0.01 eV) and 100 removal energies (0.03 eV). Lower structures can still have been missed. A rebuilt layer's shift of levels depends on the structure that its search ended in, which all the methods share. In 76 such layers a second search moved it by a mean 22% (0.24 eV) in r²SCAN+rVV10, and by up to 2 eV, with a change of sign. It moved 78 plain overlayers' shifts by a mean 4%, and seven of those by 0.05 to 0.5 eV. We relaxed two coverages of N on this face again in r²SCAN+rVV10, on a slab with two more free layers. That raised their mean energies from N₂ by 7 and 18% (0.10 and 0.03 eV), and moved their changes of the work function by under 10%.", "lowest_structure_in_r²SCAN+rVV10": "Back bonds broken in the cell: 9. Added atoms that lie beneath a neighbour: 3. Atoms other than H, N, O, S and halogens that lie over 1.2 Å from the starting places that they best match: 1 Ru (up to 3.9 Å; 1 lifted by over 1.5 Å, and at most 3.8). Of the added I, 2 pairs lie only 3.33 Å apart, against 2.67 in I₂(g). That is beyond our limit for a bond, and they may be partly bonded or only crowded.", "reaction_energies_eV (negative is downhill)": [{"reaction": "1/2 I₂(g) → I(surface)", "mean_from_the_starting_surface": {"r²SCAN+rVV10": -1.32, "RPBE": -0.56, "rev-vdW-DF2": -1.15}, "methods_on_its_sign": "they agree", "mean_from_6_to_9_in_the_cell": {"r²SCAN+rVV10": -0.24, "RPBE": 0.21, "rev-vdW-DF2": -0.13}}, {"reaction": "I(g) → I(surface)", "mean_from_the_starting_surface": {"r²SCAN+rVV10": -2.36, "RPBE": -1.55, "rev-vdW-DF2": -2.27}, "methods_on_its_sign": "they agree"}, {"reaction": "HI(g) → I(surface) + 1/2 H₂(g)", "mean_from_the_starting_surface": {"r²SCAN+rVV10": -1.27, "RPBE": -0.52, "rev-vdW-DF2": -1.14}, "methods_on_its_sign": "they agree"}], "taking_off_an_atom": {"about": "The energy to take one atom of the surface into the gas, alone or with ligands from within 5 Å. PET-MAD-S ranked up to 12 unlike atoms that have enough within that reach, mostly with only their own and the nearest others, and DFT relaxed what the easiest of those left behind. That had no further search, so each value is an upper bound on its reaction's energy in this cell. A lone atom was taken from a modified site. Bonds and moves are net changes, since a like atom can drop into the hole. Only these products were tried.", "from_this_surface": [{"leaves_as": "RuI₃(g)", "its_unpaired_electrons_in_r²SCAN+rVV10": 3, "energy_eV": {"r²SCAN+rVV10": 2.41, "RPBE": 0.73, "rev-vdW-DF2": 2.55}, "methods_on_the_sign": "they agree", "bonds_cut": {"Ru–I": 3}, "its_ligands": "It had 3 of its 3 ligands already.", "atoms_tried": 6, "largest_move_of_the_rest_Å": 0.12}, {"leaves_as": "RuI₄(g)", "its_unpaired_electrons_in_r²SCAN+rVV10": 0, "energy_eV": {"r²SCAN+rVV10": 1.62, "RPBE": -0.81, "rev-vdW-DF2": 1.45}, "methods_on_the_sign": "they disagree, though the two with dispersion agree", "bonds_cut": {"Ru–I": 3}, "its_ligands": "It had 4 of its 4 ligands already.", "atoms_tried": 6, "largest_move_of_the_rest_Å": 0.38, "with_the_rest_in_its_lowest_known_form": {"about": "Another calculation reached a lower structure of the remaining atoms, by taking RuI₄ off the surface with added I (9 in the cell), in another structure of that surface. Getting there from this one may take several hops, which weren't calculated.", "energy_eV": {"r²SCAN+rVV10": 1.26, "RPBE": -1.05, "rev-vdW-DF2": 1.14}}}], "from_the_starting_surface": [{"leaves_as": "Ru(g)", "its_unpaired_electrons_in_r²SCAN+rVV10": 4, "energy_eV": {"r²SCAN+rVV10": 8.33, "RPBE": 7.4, "rev-vdW-DF2": 8.71}, "methods_on_the_sign": "they agree", "bonds_cut": {"Ru–Ru": 9}, "atoms_tried": 1, "largest_move_of_the_rest_Å": 0.05}]}, "the_modified_layer": {"about": "All in r²SCAN+rVV10, as means over each group. For the surface's own atoms, two numbers are the values before and after the modification. Bonds are judged by distance. A back bond joins two of the starting surface's atoms, other than H and terminal groups, and counts as broken once it's 25% longer or another atom has gone into it. ICOHP (more negative for a stronger covalent bond, and not a bond energy) and the bond order ICOBI come from our DFT code's own, still provisional projection, and compare only between bonds of the same elements. Bader's charges are left out where their basins are in doubt. Löwdin's depend on the projection, and show only trends.", "added_atoms": [{"atoms": "3 I, bonded to 1 Ru", "height_over_those_Å": 1.3, "Bader_charge_e": -0.27, "Löwdin_charge_e": -0.21, "I–Ru": {"length_Å": 2.646, "ICOHP_eV": -2.72, "ICOBI": 0.66}}, {"atoms": "3 I, bonded to 3 Ru", "height_over_those_Å": 2.21, "Bader_charge_e": -0.08, "Löwdin_charge_e": 0.14, "I–Ru": {"length_Å": 2.698, "range_Å": [2.63, 2.75], "ICOHP_eV": -1.9, "ICOBI": 0.34}}, {"atoms": "2 I, bonded to 2 Ru, with at least one of those over 0.6 Å above it", "height_over_those_Å": 0.96, "Bader_charge_e": -0.17, "Löwdin_charge_e": -0.03, "I–Ru": {"length_Å": 2.761, "range_Å": [2.69, 2.83], "ICOHP_eV": -1.97, "ICOBI": 0.4}}, {"atoms": "1 I, bonded to 7 Ru, with at least one of those over 0.6 Å above it", "height_over_those_Å": 0.59, "Bader_charge_e": -0.09, "Löwdin_charge_e": 0.29, "I–Ru": {"length_Å": 2.918, "range_Å": [2.7, 3.09], "ICOHP_eV": -1.11, "ICOBI": 0.18}}], "lowest_and_highest_added_atom_over_the_starting_top_Å": [1.15, 6.1], "mean_distance_to_the_nearest_like_added_atom_Å": {"I": 3.48}, "the_surface's_atoms": [{"atoms": "5 Ru, bonded to 1 I of the added atoms", "rise_Å": -0.05, "Bader_charge_e": [-0.06, 0.06], "change_of_Löwdin_charge_e": 0.06, "back_bonds_an_atom": {"before": 9.0, "kept": 9.0}, "kept_back_bonds": {"to": "Ru", "length_Å": [2.656, 2.641], "ICOHP_eV": [-1.57, -1.56], "ICOBI": [0.358, 0.343]}}, {"atoms": "6 Ru, bonded to 2 I of the added atoms", "rise_Å": 0.04, "Bader_charge_e": [-0.06, 0.04], "change_of_Löwdin_charge_e": 0.02, "back_bonds_an_atom": {"before": 9.0, "kept": 8.0, "broken": 1.0}, "kept_back_bonds": {"to": "Ru", "length_Å": [2.651, 2.665], "ICOHP_eV": [-1.58, -1.55], "ICOBI": [0.361, 0.347]}}, {"atoms": "1 lifted Ru, bonded to 6 I of the added atoms", "rise_Å": 3.76, "Bader_charge_e": [-0.06, 0.48], "change_of_Löwdin_charge_e": 0.23, "size_of_the_Hirshfeld_moment_μB": [0, 0.8], "back_bonds_an_atom": {"before": 9.0, "kept": 0.0, "broken": 9.0}}], "broken_back_bonds_in_the_cell": 9, "the_cell's_net_and_summed_absolute_moments_μB": {"after": [1.12, 1.2]}}, "levels_eV": {"work_function_before_and_after": {"r²SCAN+rVV10": [5.08, 6.11], "RPBE": [4.8, 5.76], "rev-vdW-DF2": [5.23, 6.0]}, "its_change": {"r²SCAN+rVV10": 1.03, "RPBE": 0.97, "rev-vdW-DF2": 0.76}}, "other_structures": {"others_that_r²SCAN+rVV10_relaxed_to_within_0.01_to_0.2_eV_a_cell": 2, "some_with_other_sites_or_bonds (which needn't be the next lowest)": [{"r²SCAN+rVV10_energy_above_this_one_eV_a_cell": 0.43, "added_atoms": "3 I bonded to 2 Ru, with at least one of those over 0.6 Å above it; 2 I bonded to 1 Ru; 2 I bonded to 3 Ru; 1 I bonded to 2 Ru; 1 I bonded to 4 Ru. Broken bonds of the surface's own: 9."}, {"r²SCAN+rVV10_energy_above_this_one_eV_a_cell": 0.65, "added_atoms": "2 I bonded to 1 Ru; 2 I bonded to 2 Ru; 2 I bonded to 2 Ru, with at least one of those over 0.6 Å above it; 2 I bonded to 3 Ru; 1 I bonded to 5 Ru, with at least one of those over 0.6 Å above it. Broken bonds of the surface's own: 9."}]}, "structure": {"about": "Relaxed in r²SCAN+rVV10, in Cartesian Å, and without its 36 deepest atoms.", "cell": [[9.343, 0.0, 0.0], [-4.671, 8.091, 0.0], [0.0, 0.0, 28.0]], "added": ["I -2.62 6.24 16.55", "I 0.49 7.77 14.98", "I 1.81 1.61 14.98", "I 4.93 6.51 13.35", "I -1.50 4.83 13.35", "I 4.71 2.77 12.67", "I 1.71 5.30 12.61", "I 8.41 1.43 12.61", "I -1.65 7.93 11.60"], "others": ["Ru -2.00 7.33 14.21", "Ru 5.38 6.68 10.56", "Ru -1.57 5.31 10.56", "Ru 0.80 6.73 10.47", "Ru 0.75 1.36 10.47", "Ru 5.43 1.36 10.42", "Ru 3.13 2.69 10.42", "Ru 0.79 4.05 10.41", "Ru 7.78 0.02 10.41", "Ru 5.44 4.03 10.41", "Ru -1.55 2.69 10.38", "Ru 3.11 5.39 10.38", "Ru -3.10 5.43 8.43", "Ru 1.54 8.08 8.40", "Ru 1.56 2.68 8.40", "Ru -0.80 6.75 8.39", "Ru -3.09 8.08 8.39", "Ru -0.78 4.06 8.39", "Ru 3.91 6.75 8.39", "Ru 3.88 1.33 8.37", "Ru 8.56 1.34 8.37", "Ru 1.55 5.39 8.37", "Ru 6.23 2.70 8.37", "Ru 3.90 4.05 8.37"]}, "run_times": ["r²SCAN+rVV10 relaxation of the starting surface in our DFT code, with other functionals' single points (60 atoms): 1,466 s on 16 vCPUs (AMD EPYC).", "r²SCAN+rVV10 relaxations of a gas in our DFT code, with other functionals' single points, 7 runs (1 to 5 atoms): 29 to 4,167 s each on 8 vCPUs (AMD EPYC, Intel Xeon).", "relaxations with the treatment undone, on the learned potential PET-MAD-S (1.6): 26 s on 32 vCPUs (AMD EPYC 9755).", "r²SCAN+rVV10 relaxations of the surfaces that products leave behind, in our DFT code, with other functionals' single points, 2 runs (59 to 64 atoms): 719 to 3,622 s each on 32 vCPUs (AMD EPYC, AMD EPYC 9755).", "basin hopping on the learned potentials PET-MAD-XS and PET-MAD-S (1.6), 3 runs (69 atoms): 969 to 1,220 s each on 16 vCPUs (AMD EPYC, Intel Xeon).", "random changes to structures, with no calculation, 3 runs: 7 to 8 s each on 4 vCPUs (AMD EPYC, Intel Xeon).", "relaxations with a learned potential, and not DFT, 5 runs (69 atoms): 2 to 24 s each on one shared H100.", "r²SCAN+rVV10 relaxations of a coverage's candidates in our DFT code, with other functionals' single points, 4 runs (69 atoms): 4,675 to 11,984 s each on 32 vCPUs (AMD EPYC, AMD EPYC 9755, Intel Xeon)."]}